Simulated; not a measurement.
{"step": "the N vacancy + H₂ → 2 H on its cations, in a cell of charge +1", "site": "a vacancy of N", "place": "6.1 Å into the Al₀.₂₅Ga₀.₇₅N from interface 2, the N face, (000-1), of Al₀.₂₅Ga₀.₇₅N under Al₂O₃", "stack": "Al₂O₃ on Al₀.₂₅Ga₀.₇₅N(0001)", "series": ["the reactions of one N vacancy (at N65, a vacancy of N) in a stack of Al₂O₃ on Al₀.₂₅Ga₀.₇₅N(0001), by the reagent", "the step the N vacancy + H₂ → 2 H on its cations, in a cell of charge +1, at the N vacancy of Al₀.₂₅Ga₀.₇₅N in a stack of Al₂O₃ on Al₀.₂₅Ga₀.₇₅N(0001), by its depth at interface 1, the Ga face, (0001), of Al₀.₂₅Ga₀.₇₅N under Al₂O₃"], "model": "The clean cell has 285 atoms and is 11.5 × 11.5 Å in the plane. It repeats 13 Å of Al₀.₂₅Ga₀.₇₅N and 11 Å of amorphous Al₂O₃, with no vacuum. The cell is a periodic stack of 13 Å of Al₀.₂₅Ga₀.₇₅N(0001), at GaN's r²SCAN lattice in the plane, and 11 Å of amorphous Al₂O₃, of about 3.2 g/cm³. The alloy's Al atoms lie at random, while its band edges are those of an ordered crystal. The channel's two faces have 12 N–Al, 10 Ga–O, 4 Al–O, 3 N–H and 1 Ga–H bonds. The film has just enough oxygen to close every shell. The learned potentials NEP89 and PET-MAD melted the film and cooled it over about 110 ps, with restraints that kept the faces' chosen bonds, the layers and a small dipole, and hindered its crystallising. It was chosen from several such quenches for a clean gap and a weak field in the channel, in r²SCAN, as Al₂O₃ on GaN(0001), whose elements were then changed. r²SCAN made and undid 24 defects in it, to let it settle, and relaxed its atoms and its period. A real interface has many local structures, and this is only one model. The disorder of so small a cell leaves a built-in field of about 0.6 V/nm in the film, in HSE06, which shifts its levels with depth. The Al₂O₃ has partly ordered, following the crystal, with its O in five planes, so it is no true glass, though its band edges are taken as the glass's.", "method": "Plane-wave PAW DFT in our DFT code, with waves that fade out about a cutoff of 510 eV and end at 561, the one k-point (¼, ¼, ¼) and 0.01 eV of Gaussian smearing. A model of springs sketched routes for this step, with its possible partners and the sides from which they meet. A learned potential followed those, and proposed 4 routes. The meta-GGA r²SCAN took a single point at each one's top, and relaxed the ends of each, with all atoms free in a fixed lattice. It ran a climbing-image nudged elastic band of five inner images on 1 of them. The screened hybrid HSE06 then relaxed that route's ends and band again. The values in the double range-separated hybrid HISS are single points on HSE06's structures. A charge's periodic images are removed by this study's own solution of Komsa and Pasquarello's model for layered dielectrics. A band edge is the bulk's in the same functional, lined up by the potential in its layer. Every functional's start, top and end were solved with a search for lower electronic states. This is one step at one site of one model, and another mechanism can be lower. The energies have no vibrations, tunnelling or temperature.", "known_errors": "Against 10 measured activation energies of H₂'s reaction with dangling bonds and of the H's loss, with zero-point terms, HSE06 was 0.35 eV off on average (16% of their size). That missed our marks, but beat predicting no change between like cases. The others' mean misses were: HISS 0.36 eV (17%), r²SCAN 0.39 eV (18%). At the Si and Ge of a channel, its barriers counted from H₂ in the gas were on average 0.33 eV too low (21%), and its energies to free an H atom 0.48 eV too high (18%). Some of the measured barriers count from H₂ dissolved in the oxide, which could move that first error by 0.1 eV (6%) either way. Those are all in Si, SiGe, SiC or SiO₂, and no other material's, passivant's or step's energy was checked. In 162 cases drawn at random, a wider search from another seed found a top over 0.1 eV lower in r²SCAN for 11, by up to 1.05 eV (65% of its barrier). In 124 cases, VASP's r²SCAN barrier on the same structures differed by 0.01 eV on average (0.9%).", "notes": ["In HSE06 and r²SCAN the start's H₂ is stretched, so it is bound to the site and not free.", "In HSE06 the start lies under 0.03 eV below the top, and so is hardly a minimum.", "In HSE06 the path passes a well of at least 0.20 eV, so it is more than one step, and only one of its tops was climbed.", "In r²SCAN the start reacted as it relaxed, so it was relaxed again with Al83–H286, Ga50–H287 and Ga76–H286 held apart, at about a learned potential's distance. It is no minimum, and energies that count from it depend on that distance.", "In r²SCAN the program warned that the band's barrier is doubtful.", "In r²SCAN no point of the path is higher than its start, which stands for the top."], "conventions": "The reaction energy is the end's less the start's. Each is this route's own local minimum, with the reactants or the products side by side, and their lowest form can lie well under it. Atoms keep their numbers in the clean stack, but for added ones and the site's own H, which follow those, and z runs across the layers. Each near atom is given in one periodic image, so a bond may cross the cell's edge. An IAO charge is an atom's charge in our DFT code's intrinsic atomic orbitals. This thin cell's gap is wider than the bulk's, so it can hold a carrier on atoms that it would leave in a thick layer.", "bonds_in_HSE06": {"broken": ["Al83–H287", "H286–H287"], "formed": ["Ga50–H287", "Ga76–H286", "Ga79–H287"]}, "barrier_eV": {"HSE06": 0.02, "HISS": 0.04, "r²SCAN": 0.0}, "reverse_barrier_eV": {"HSE06": 1.83, "HISS": 2.06, "r²SCAN": 1.85}, "reaction_energy_eV": {"HSE06": -1.81, "HISS": -2.02, "r²SCAN": -1.85}, "agreement_of_the_functionals": {"spread_of_the_barrier": "0.04 eV, where HSE06's barrier is 0.02 eV", "all_give_the_reaction_energy_one_sign": true}, "paths": {"HSE06": {"distance_along_it_angstrom": [0.0, 0.44, 1.21, 2.05, 2.86, 2.93, 3.79], "uncorrected_energy_eV": [0.0, 0.02, -1.09, -1.8, -1.61, -1.6, -1.8], "lengths_angstrom": {"Ga50–H287": [2.47, 2.25, 1.89, 1.74, 2.18, 2.23, 1.74], "Ga76–H286": [2.01, 1.91, 1.71, 1.67, 1.62, 1.62, 1.67], "Ga79–H286": [3.19, 3.04, 3.12, 2.91, 3.0, 3.0, 2.91], "Ga79–H287": [2.53, 2.29, 1.89, 1.71, 1.65, 1.64, 1.71], "Al83–H286": [1.88, 1.85, 1.77, 1.74, 1.88, 1.9, 1.74], "Al83–H287": [1.88, 1.94, 2.19, 2.6, 2.06, 2.03, 2.6], "H286–H287": [0.81, 0.89, 1.59, 1.84, 1.8, 1.79, 1.84]}}, "r²SCAN": {"distance_along_it_angstrom": [0.0, 0.84, 1.79, 2.48, 3.31, 3.88, 4.79], "uncorrected_energy_eV": [0.0, -0.34, -1.8, -1.69, -1.69, -1.62, -1.85], "lengths_angstrom": {"Ga50–H287": [2.54, 2.02, 1.76, 2.03, 2.54, 2.24, 1.73], "Ga76–H286": [2.03, 1.79, 1.66, 1.63, 1.65, 1.62, 1.67], "Ga79–H286": [3.2, 3.04, 2.98, 2.99, 2.98, 3.0, 2.9], "Ga79–H287": [2.52, 2.05, 1.72, 1.66, 1.64, 1.64, 1.7], "Al83–H286": [1.87, 1.8, 1.72, 1.83, 2.22, 1.9, 1.74], "Al83–H287": [1.86, 2.04, 2.51, 2.18, 1.82, 2.02, 2.62], "H286–H287": [0.8, 1.22, 1.84, 1.81, 1.82, 1.79, 1.85]}}}, "hydrogen's_vibrations_in_r²SCAN": {"moving_atoms_with_all_others_held": ["H286", "H287"], "harmonic_modes_per_cm": {"start": [404, 639, 771, 1052, 1486, 3259], "top": [404, 639, 771, 1052, 1486, 3259], "end": [582, 740, 812, 1302, 1511, 1742]}, "zero_point_energy_to_add_eV": {"barrier": {"H": 0.0, "D": 0.0}, "reverse_barrier": {"H": 0.057, "D": 0.04}, "reaction_energy": {"H": -0.057, "D": -0.04}}}, "rates": {"about": "Estimates as (kT/h) exp(−barrier/kT), with any zero-point term above, and with no entropy or tunnelling. They are for atoms that already lie as at that end, so the supply of a reactant isn't in them. A barrier under 0.15 eV has none, nor has a path with no top between its ends, or an end that is held or that lies over a dip. The isotope ratio is from the harmonic partition functions of the modes above. An error of 0.1 eV is a factor of 18 at 125 °C, and of 6 at 400 °C.", "reverse at 125 °C": {"log10_per_second": {"HSE06": -11.0, "HISS": -13.9}, "spread_in_decades": 2.9}, "reverse at 400 °C": {"log10_per_second": {"HSE06": -1.0, "HISS": -2.7}, "spread_in_decades": 1.7}}, "electrons_in_HSE06": {"gap of Al₀.₂₅Ga₀.₇₅N, eV": 3.71, "start": {"iao_charges": {"H286": 0.0, "H287": 0.05, "Al83": 1.05, "Ga50": 0.56, "Ga76": 0.86, "Ga79": 0.56}, "localised orbitals over the valence edge of Al₀.₂₅Ga₀.₇₅N": [{"eV": 0.49, "spin": "both", "filling": 1.0, "largest_shares": {"Ga79": 0.15, "Ga50": 0.15, "H287": 0.12, "H286": 0.08}}, {"eV": 3.81, "spin": "both", "filling": 0.0, "largest_shares": {"H287": 0.15, "Ga76": 0.14, "Al83": 0.09, "N75": 0.05}}]}, "top": {"iao_charges": {"H286": -0.08, "H287": 0.06, "Al83": 1.06, "Ga50": 0.58, "Ga76": 0.86, "Ga79": 0.57}, "localised orbitals over the valence edge of Al₀.₂₅Ga₀.₇₅N": [{"eV": 0.65, "spin": "both", "filling": 1.0, "largest_shares": {"H287": 0.14, "Ga79": 0.13, "Ga50": 0.12, "H286": 0.12}}, {"eV": 3.78, "spin": "both", "filling": 0.0, "largest_shares": {"H287": 0.16, "Ga76": 0.12, "Al83": 0.08, "N75": 0.05}}]}, "end": {"iao_charges": {"H286": -0.22, "H287": -0.18, "Al83": 1.05, "Ga50": 0.8, "Ga76": 0.8, "Ga79": 0.79}, "localised orbitals over the valence edge of Al₀.₂₅Ga₀.₇₅N": [{"eV": 3.95, "spin": "both", "filling": 0.0, "largest_shares": {"H287": 0.11, "Ga79": 0.1, "Ga50": 0.09, "H286": 0.06}}]}}, "ends_in_HSE06": {"start": [{"atom": "H286", "bonds_angstrom": {"H287": 0.805, "Al83": 1.877}, "bond_angles_degrees": [77.6]}, {"atom": "H287", "bonds_angstrom": {"H286": 0.805, "Al83": 1.877}, "bond_angles_degrees": [77.7]}, {"atom": "Al83", "bonds_angstrom": {"N69": 1.833, "N62": 1.859, "N98": 1.861, "H287": 1.877, "H286": 1.877}}, {"atom": "Ga50", "bonds_angstrom": {"N34": 1.946, "N38": 1.976, "N31": 1.978}, "bond_angles_degrees": [103.9, 109.5, 109.7]}, {"atom": "Ga76", "bonds_angstrom": {"N75": 1.869, "N61": 1.894, "N91": 1.902}, "bond_angles_degrees": [115.6, 118.4, 119.8]}, {"atom": "Ga79", "bonds_angstrom": {"N74": 1.958, "N64": 1.965, "N94": 1.995}, "bond_angles_degrees": [104.3, 106.3, 111.1]}], "end": [{"atom": "H286", "bonds_angstrom": {"Ga76": 1.674, "Al83": 1.74}, "bond_angles_degrees": [160.7]}, {"atom": "H287", "bonds_angstrom": {"Ga79": 1.707, "Ga50": 1.743}, "bond_angles_degrees": [144.9]}, {"atom": "Al83", "bonds_angstrom": {"H286": 1.74, "N62": 1.856, "N98": 1.858, "N69": 1.881}, "bond_angles_degrees": [91.4, 93.3, 110.5, 112.4, 118.8, 129.5]}, {"atom": "Ga50", "bonds_angstrom": {"H287": 1.743, "N34": 1.908, "N38": 1.917, "N31": 1.919}, "bond_angles_degrees": [87.1, 108.8, 111.1, 115.5, 116.3, 116.9]}, {"atom": "Ga76", "bonds_angstrom": {"H286": 1.674, "N61": 1.917, "N91": 1.92, "N75": 1.943}, "bond_angles_degrees": [92.9, 94.4, 111.6, 113.0, 116.3, 127.0]}, {"atom": "Ga79", "bonds_angstrom": {"H287": 1.707, "N74": 1.909, "N64": 1.917, "N94": 1.933}, "bond_angles_degrees": [93.7, 101.0, 110.5, 112.7, 117.5, 120.5]}]}, "near_atoms_in_HSE06_angstrom": {"start": {"H287": [0.06, 0.27, 0.19], "H286": [0.22, 0.87, 0.7], "Al83": [1.92, 0.13, 0.38], "Ga76": [-1.76, 1.09, 0.46], "Ga50": [-0.11, -0.56, -2.13], "Ga79": [-0.53, -2.19, 0.19], "N98": [1.7, 0.04, 2.22], "N62": [2.08, 1.82, -0.37], "N91": [-1.44, 0.88, 2.32], "N61": [-1.06, 2.67, -0.31], "Ga110": [-0.1, -0.47, 2.91], "N94": [-0.54, -2.21, 2.18], "N69": [2.97, -1.2, -0.33], "Ga77": [0.75, 3.11, 0.33], "N31": [-1.42, 0.76, -2.81], "N75": [-3.27, 0.28, -0.28], "N38": [1.61, 0.07, -2.86], "N74": [-2.35, -2.72, -0.31], "N64": [0.78, -3.55, -0.37], "N34": [-0.53, -2.32, -2.86], "N92": [0.71, 3.13, 2.3], "Ga107": [2.06, 1.85, 2.92], "Al106": [-1.02, 2.63, 2.96], "Al114": [2.98, -1.21, 2.87], "Al49": [0.78, -3.56, -2.27], "Ga120": [-3.23, 0.31, 2.92], "Ga80": [3.85, 2.37, 0.28], "Al88": [-2.35, 3.93, 0.32], "Ga87": [4.77, -0.71, 0.3], "Ga84": [-4.61, 1.62, 0.31], "Ga16": [-1.42, 0.74, -4.78], "Ga89": [-2.78, -4.52, 0.29], "Ga78": [0.31, -5.31, 0.32], "Ga19": [-0.56, -2.24, -4.79]}, "top, those over 0.1 Å from the start": {"H287": [0.0, 0.0, 0.0], "H286": [0.15, 0.72, 0.5]}, "end, those over 0.1 Å from the start": {"H287": [-0.14, -1.14, -0.76], "H286": [0.05, 0.41, 0.23], "Al83": [1.77, 0.19, 0.39], "Ga76": [-1.49, 1.01, 0.45], "Ga50": [-0.11, -0.58, -2.4], "Ga79": [-0.6, -2.43, 0.27], "N69": [2.88, -1.15, -0.31], "N75": [-3.15, 0.28, -0.26]}}, "run_times": ["r²SCAN relaxation in our DFT code (285 atoms): 55 s on 16 vCPUs (AMD EPYC).", "r²SCAN single point with a search for lower states in our DFT code, 3 runs (285 to 286 atoms): 111 to 274 s each on 16 vCPUs (AMD EPYC, Intel Xeon).", "sketches of the reaction's routes from a model of springs: 3 s on 2 vCPUs (AMD EPYC).", "searches for saddles and their ends with a learned potential, and not DFT (286 atoms): 61 s on one shared H100.", "r²SCAN single point in our DFT code, 4 runs (286 atoms): 50 to 129 s each on 16 vCPUs (AMD EPYC, Intel Xeon).", "r²SCAN relaxation of a reaction's end in our DFT code, 9 runs (286 atoms): 54 to 324 s each on 16 vCPUs (AMD EPYC, AMD EPYC 9755, Intel Xeon).", "r²SCAN elastic band in our DFT code (286 atoms): 944 s on 16 vCPUs (Intel Xeon).", "HSE06 relaxation in our DFT code (285 atoms): 322 s on 16 vCPUs (AMD EPYC).", "HSE06 single point with a search for lower states in our DFT code (285 atoms): 36 s on one H200.", "HSE06 relaxation of a reaction's end in our DFT code, 2 runs (286 atoms): 378 to 498 s each on 16 vCPUs (AMD EPYC 9755, Intel Xeon).", "HSE06 elastic band in our DFT code (286 atoms): 3,125 s on 32 vCPUs (AMD EPYC).", "HSE06 single point with a search for lower states in our DFT code, 3 runs (286 atoms): 685 to 1,328 s each on 32 vCPUs (AMD EPYC, AMD EPYC 9755).", "HISS single point with a search for lower states in our DFT code, 3 runs (286 atoms): 679 to 2,191 s each on 32 vCPUs (AMD EPYC, Intel Xeon).", "HISS single point with a search for lower states in our DFT code (285 atoms): 59 s on one H200.", "r²SCAN displacements of hydrogen in our DFT code, 2 runs (286 atoms): 516 to 1,704 s each on 16 vCPUs (Intel Xeon)."]}